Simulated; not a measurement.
{"formula": "MnPtHfO6", "space_group": "P4_2nm", "property": "a calculation that gave no result", "of": {"calculation": "a switching path"}, "method": {"name": "a switching path, for the crystal as relaxed in r²SCAN+U (U = 1.7 eV on Mn)", "program": "The DFT code for the ground state"}, "notes": ["The remaining notes are on the crystal's structure and ground state.", "In our tests on oxides, the gap in r²SCAN with a U missed measured ones by 0.5 eV on average, and was about as often too wide as too narrow.", "r²SCAN+U can choose the wrong magnetic order, or give one to a crystal that really has none."], "structure": {"cell": {"a": 4.623, "c": 9.202}, "sites": [["Mn", "2a", 0, 0, 0], ["Pt", "2a", 0, 0, 0.3369], ["Hf", "2a", 0, 0, 0.6658], ["O", "4c", 0.1834, 0.1834, 0.1615], ["O", "4c", 0.1935, 0.1935, 0.8425], ["O", "4c", 0.208, 0.208, 0.5011]], "relaxed_in": "r²SCAN+U (U = 1.7 eV on Mn)", "starting_structure": "a calculated one from the Alexandria database"}, "ground_state": {"method": "r²SCAN+U", "program": "dft", "energy_above_hull_meV_per_atom": 67, "magnetic_order": "antiferromagnetic"}, "notes_on_the_results": {"notes": ["The polarisation would be the change from a reference, a non-polar structure halfway to the reversed crystal, and each one that DFT was given couldn't be relaxed, or changed too far as it relaxed. The search found only far references, which take a large shear, or a shift of over 1.2 Å for some atom or 0.56 Å as a root mean square. A real crystal may well not switch by so long a route. Of two far references that were found, DFT was given only the one that a learned potential, PET-OMat, chose after relaxing each itself. No value here is the potential's."]}, "run_times": {"this_calculation": ["The learned potential PET-OMat, screening of polarisation-switching paths (36 atoms, 2 paths): 42 s on 4 vCPUs (AMD EPYC).", "r²SCAN+U relaxation, unconverged (36 atoms, 60 k-points, spin-polarised, 41 steps): 8.0 min on 16 vCPUs (AMD EPYC).", "r²SCAN+U relaxation, 2 runs (36 atoms, spin-polarised): 1.8 min (96 k-points, 7 steps) and 1.9 min (48 k-points, 10 steps) on 16 vCPUs (AMD EPYC).", "r²SCAN+U single point (36 atoms, 240 k-points, spin-polarised): 6.6 min on 16 vCPUs (Intel Xeon).", "Together these used 4.9 vCPU-hours."]}}